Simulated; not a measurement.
{"formula": "Ti2NiGa2", "space_group": "P4/mbm", "property": "orbital make-up of the electronic states", "method": {"name": "r²SCAN, with Löwdin's projections of the states", "program": "our DFT code", "known_error": "In our tests on 61 crystals, our DFT code and VASP agreed within 0.05 eV on a centre and 1 point on a share nine times in ten, but another choice of orbitals often changes a share by 10 to 60% of itself, and typically moves a centre by 0.1 eV, or by 0.3 for an early metal's d and 0.7 for a metal's p."}, "notes": ["Our DFT code projects the states on free atoms' orbitals, made orthogonal by Löwdin's method, and our own script averages over energy, so counts and shares are approximate.", "A shell's centre is the mean energy of the middle 80% of its filled states, over all its element's atoms, and its marks are the means around their 10% and 90% points. Its count includes its share of the bonds, so a formally empty shell has one too.", "Energies are from the Fermi level, and states are counted down to −12 eV, or −17 for Ti 3d, Ga 4s and Ga 4p. A shell may have gaps between its marks, so its centre is a mean and needn't be a level. Weight in a distant band can pull a mark far out, and the centre too.", "Densities of states are of both spins, and are converged to about 5%, except beside narrow peaks and in dips. Those at the Fermi level are averaged over about 0.1 eV, so beside a steep edge they take in its tail.", "The rest of the states lies in shells that aren't named, such as most elements' outer s, or in no orbital, as between the atoms. Most metals' empty p shells aren't projected on, so their neighbours' counts and shares take in part of that weight."], "structure": {"cell": {"a": 6.138, "c": 3.95}, "sites": [["Ti", "4g", 0.1674, 0.6674, 0], ["Ni", "2b", 0, 0, 0.5], ["Ga", "4h", 0.3579, 0.8579, 0.5]], "relaxed_in": "r²SCAN", "starting_structure": "a calculated one from the Alexandria database"}, "values": {"filled_shells": {"Ti 3d": {"electrons_per_atom": 2.9, "centre_eV": -1.52, "lower_mark_eV": -4.5, "upper_mark_eV": -0.3}, "Ni 3d": {"electrons_per_atom": 8.8, "centre_eV": -1.93, "lower_mark_eV": -3.0, "upper_mark_eV": -1.0}, "Ga 4s": {"electrons_per_atom": 1.2, "centre_eV": -6.94, "lower_mark_eV": -9.4, "upper_mark_eV": -3.0}, "Ga 4p": {"electrons_per_atom": 2.6, "centre_eV": -2.97, "lower_mark_eV": -7.0, "upper_mark_eV": -0.9}}, "states_at_the_fermi_level_per_eV_per_atom": 0.48, "mean_states_per_eV_per_atom_in_ranges_from_the_fermi_level": {"−1.5 to 0 eV": 0.98, "−0.3 to 0 eV": 0.6, "0 to 0.3 eV": 0.5, "0 to 1.5 eV": 0.86}, "shares_at_the_fermi_level_percent": {"Ti 3d": 68, "Ni 3d": 15, "Ga 4p": 10, "Ga 4s": 1, "the rest": 6}, "states_at_the_fermi_level_per_eV_per_atom_of_its_element": {"Ti 3d": 0.82, "Ni 3d": 0.36, "Ga 4s": 0.017, "Ga 4p": 0.12}}, "ground_state": {"method": "r²SCAN", "program": "our DFT code", "energy_above_hull_meV_per_atom": 94, "magnetic_order": "none"}, "notes_on_the_results": {"notes": ["Within 1.5 eV of the Fermi level the density of states, per eV and atom and averaged over about 0.1 eV, is highest (1.62) at the upper end of that range. Within 1.5 eV of the Fermi level it is lowest (0.42) at +0.10 eV."]}, "run_times": {"this_property": ["Our DFT code, r²SCAN single point with density of states (10 atoms, 324 k-points, 2,057-point k-mesh for the density of states): 39 s on 16 vCPUs (Intel Xeon)."]}}